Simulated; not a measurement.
{"material": "ZnSe₀.₈₇₅Te₀.₁₂₅/GaAs on GaAs(110)", "family": "junctions between semiconductors of different families", "design": {"substrate": "GaAs", "face": "110", "first": "ZnSe0.875Te0.125", "second": "GaAs"}, "junction": "ZnSe₀.₈₇₅Te₀.₁₂₅/GaAs on GaAs(110)", "substrate": "GaAs", "face": "110", "method": "VASP. Each layer is strained to the substrate's lattice and relaxed in r²SCAN+rVV10. Its band edges are HSE06's, plus the shift that spin–orbit coupling gives the valence edge in r²SCAN. A superlattice of the two, relaxed in r²SCAN, lines them up. An alloy's conduction edge is the centre of its lowest unfolded valley. Its valence edge comes from the centre of its cell's three top levels, split again by the standard three-band formula, with its parents' calculated splitting under this strain and the cell's own strength of spin–orbit coupling.", "check_against_measurements": {"summary": "Against 14 measured junctions between families, the barrier for holes missed by 0.38 eV on average and by up to 0.75. Ten have germanium or its tin alloy as one side, six of them from one laboratory, and all ten steps came out too large in size. Only two join a III–V to a II–VI, and both came out about 0.2 eV too small. The other two, with silicon and copper chloride, came out 0.6 eV too small, and silicon-rich layers were left out of these rules after that was seen. Ten were measured on (001), where the offset depends on the interface's make-up, and all were calculated on (110). Barriers for electrons missed by 0.34 on average, their changes were no better than predicting none, and the gaps weren't scored.", "properties": {"barrier for holes": {"bar": "missed, with values 0.38 eV off on average against a bar of 0.34, though its error in a change is 0.17 where predicting no change has 0.49", "least_change_taken_as_resolved": "0.65 eV"}}, "failed": {"barrier for electrons": "an error in a change of 0.34 eV, against a bar of 0.17 and 0.33 for predicting no change"}}, "limits": "The atoms are at rest and the interfaces abrupt. Each layer is taken as coherent and uniform, whether or not it could be grown so. This method's gaps are mostly too small, by up to about 0.3 eV in cubic III–V compounds, 0.5 in cubic II–VI ones and 0.9 in ZnO, so it can close a narrow gap that is really open. Real interfaces between families mix and dope each other, which is left out. Against the centre of the top levels in cells of 256 atoms, in r²SCAN without spin–orbit coupling, an alloy's valence edge was mostly within 0.04 eV, but up to 0.12 too low in alloys of very unlike anions, whose highest, partly localised level lay up to 0.18 above it. The small cell also mixes the valleys, so the conduction edge can lie 0.3 eV above the cell's lowest level, and is then uncertain by about 0.1.", "definition": "A barrier is the step in energy that a carrier meets in passing from the first layer into the second, as the mean of the superlattice's two interfaces. For electrons it is the second layer's conduction edge less the first's, and for holes the first layer's valence edge less the second's.", "barriers_eV": {"HSE06": {"electrons": -0.111, "holes": -0.708}, "HSE06 with spin–orbit coupling": {"electrons": -0.111, "holes": -0.667}}, "alignment_as_calculated": "of type I, with both carriers in the second layer, though its smaller barrier is near enough to zero for the method's error to change the type", "first_layer": {"material": "ZnSe0.875Te0.125", "cell": "one special quasirandom structure of 32 atoms", "unstrained_a_by_Vegards_law_A": 5.702, "mean_strain_in_plane_percent": -0.89, "strain_along_growth_axis_percent": 0.71, "mean_tensile_stress_in_plane_GPa": -1.1, "mean_bond_lengths_A": {"Zn–Se": 2.445, "Zn–Te": 2.575}, "band_gap_eV": {"HSE06": 2.231, "HSE06 with spin–orbit coupling": 2.082}, "HSE06_valleys_above_conduction_edge_eV": {"Γ": [0.0], "L": [1.19, 1.19, 1.06, 1.06], "X": [1.32, 1.32, 1.24], "Δ": [1.43, 1.42, 1.34]}, "splitting_of_top_two_valence_bands_from_its_parents_under_this_strain_eV": 0.062, "small_cells_own_highest_level_above_the_valence_edge_eV": 0.014, "structure_before_relaxing": {"cell_A": [[7.992, 0.0, 0.0], [0.0, 11.302, 0.0], [0.0, 0.0, 8.107]], "symbols": ["Zn", "Se", "Zn", "Se", "Zn", "Se", "Zn", "Se", "Zn", "Se", "Zn", "Se", "Zn", "Se", "Zn", "Se", "Zn", "Se", "Zn", "Se", "Zn", "Te", "Zn", "Se", "Zn", "Se", "Zn", "Se", "Zn", "Se", "Zn", "Te"], "positions_A": [[0.0, 0.0, 1.013], [0.0, 1.413, 3.04], [1.998, 2.826, 3.04], [1.998, 4.238, 1.013], [0.0, 0.0, 5.067], [0.0, 1.413, 7.094], [1.998, 2.826, 7.094], [1.998, 4.238, 5.067], [0.0, 5.651, 1.013], [0.0, 7.064, 3.04], [1.998, 8.476, 3.04], [1.998, 9.889, 1.013], [0.0, 5.651, 5.067], [0.0, 7.064, 7.094], [1.998, 8.476, 7.094], [1.998, 9.889, 5.067], [3.996, 0.0, 1.013], [3.996, 1.413, 3.04], [5.994, 2.826, 3.04], [5.994, 4.238, 1.013], [3.996, 0.0, 5.067], [3.996, 1.413, 7.094], [5.994, 2.826, 7.094], [5.994, 4.238, 5.067], [3.996, 5.651, 1.013], [3.996, 7.064, 3.04], [5.994, 8.476, 3.04], [5.994, 9.889, 1.013], [3.996, 5.651, 5.067], [3.996, 7.064, 7.094], [5.994, 8.476, 7.094], [5.994, 9.889, 5.067]]}, "structure_after_relaxing": {"cell_A": [[7.992, 0.0, 0.0], [0.0, 11.302, 0.0], [0.0, 0.0, 8.121]], "symbols": ["Zn", "Se", "Zn", "Se", "Zn", "Se", "Zn", "Se", "Zn", "Se", "Zn", "Se", "Zn", "Se", "Zn", "Se", "Zn", "Se", "Zn", "Se", "Zn", "Te", "Zn", "Se", "Zn", "Se", "Zn", "Se", "Zn", "Se", "Zn", "Te"], "positions_A": [[0.008, 0.005, 1.02], [0.016, 1.432, 3.027], [1.992, 2.859, 3.037], [1.985, 4.258, 1.035], [0.087, 0.091, 5.074], [0.015, 1.432, 7.126], [1.91, 2.944, 7.114], [1.983, 4.264, 5.057], [0.012, 5.657, 1.023], [0.021, 7.024, 3.03], [1.986, 8.458, 3.042], [1.98, 9.852, 1.03], [-0.001, 5.681, 5.068], [0.017, 7.031, 7.121], [1.998, 8.478, 7.11], [1.974, 9.848, 5.061], [3.992, -0.075, 1.103], [3.983, 1.442, 3.022], [6.003, 2.837, 3.046], [6.007, 4.259, 1.034], [3.901, 0.008, 4.978], [3.984, 1.431, 7.121], [6.083, 2.92, 7.105], [6.009, 4.26, 5.056], [3.984, 5.638, 1.015], [3.976, 7.026, 3.032], [6.007, 8.373, 2.957], [6.014, 9.858, 1.032], [3.997, 5.657, 5.076], [3.976, 7.027, 7.121], [5.99, 8.4, 7.197], [6.011, 9.853, 5.062]]}}, "second_layer": {"material": "GaAs", "cell": "four atoms", "unstrained_a_by_Vegards_law_A": 5.651, "mean_strain_in_plane_percent": 0.0, "strain_along_growth_axis_percent": -0.0, "mean_tensile_stress_in_plane_GPa": -0.0, "mean_bond_lengths_A": {"Ga–As": 2.447}, "band_gap_eV": {"HSE06": 1.412, "HSE06 with spin–orbit coupling": 1.304}, "HSE06_valleys_above_conduction_edge_eV": {"Γ": [-0.0], "L": [0.35, 0.35, 0.35, 0.35], "Δ": [0.62, 0.62, 0.62], "X": [0.65, 0.65, 0.65]}, "r2SCAN_splitting_of_top_two_valence_bands_eV": 0.0, "structure_before_relaxing": {"cell_A": [[3.996, 0.0, 0.0], [0.0, 5.651, 0.0], [0.0, 0.0, 3.996]], "symbols": ["Ga", "As", "Ga", "As"], "positions_A": [[0.0, 0.0, 0.999], [0.0, 1.413, 2.997], [1.998, 2.826, 2.997], [1.998, 4.238, 0.999]]}, "structure_after_relaxing": {"cell_A": [[3.996, 0.0, 0.0], [0.0, 5.651, 0.0], [0.0, 0.0, 3.996]], "symbols": ["Ga", "As", "Ga", "As"], "positions_A": [[0.0, 0.0, 0.999], [0.0, 1.413, 2.997], [1.998, 2.826, 2.997], [1.998, 4.238, 0.999]]}}, "superlattice_before_relaxing": {"cell_A": [[7.992, 0.0, 0.0], [0.0, 11.302, 0.0], [0.0, 0.0, 32.225]], "symbols": ["Zn", "Se", "Zn", "Se", "Zn", "Se", "Zn", "Se", "Zn", "Se", "Zn", "Se", "Zn", "Se", "Zn", "Se", "Zn", "Se", "Zn", "Se", "Zn", "Te", "Zn", "Se", "Zn", "Se", "Zn", "Se", "Zn", "Se", "Zn", "Te", "Zn", "Se", "Zn", "Se", "Zn", "Se", "Zn", "Se", "Zn", "Se", "Zn", "Se", "Zn", "Se", "Zn", "Se", "Zn", "Se", "Zn", "Se", "Zn", "Te", "Zn", "Se", "Zn", "Se", "Zn", "Se", "Zn", "Se", "Zn", "Te", "Ga", "As", "Ga", "As", "Ga", "As", "Ga", "As", "Ga", "As", "Ga", "As", "Ga", "As", "Ga", "As", "Ga", "As", "Ga", "As", "Ga", "As", "Ga", "As", "Ga", "As", "Ga", "As", "Ga", "As", "Ga", "As", "Ga", "As", "Ga", "As", "Ga", "As", "Ga", "As", "Ga", "As", "Ga", "As", "Ga", "As", "Ga", "As", "Ga", "As", "Ga", "As", "Ga", "As", "Ga", "As", "Ga", "As", "Ga", "As", "Ga", "As", "Ga", "As"], "positions_A": [[0.008, 0.005, 1.02], [0.016, 1.432, 3.027], [1.992, 2.859, 3.037], [1.985, 4.258, 1.035], [0.087, 0.091, 5.074], [0.015, 1.432, 7.126], [1.91, 2.944, 7.114], [1.983, 4.264, 5.057], [0.012, 5.657, 1.023], [0.021, 7.024, 3.03], [1.986, 8.458, 3.042], [1.98, 9.852, 1.03], [7.99, 5.681, 5.068], [0.017, 7.031, 7.121], [1.998, 8.478, 7.11], [1.974, 9.848, 5.061], [3.992, 11.227, 1.103], [3.983, 1.442, 3.022], [6.003, 2.837, 3.046], [6.007, 4.259, 1.034], [3.901, 0.008, 4.978], [3.984, 1.431, 7.121], [6.083, 2.92, 7.105], [6.009, 4.26, 5.056], [3.984, 5.638, 1.015], [3.976, 7.026, 3.032], [6.007, 8.373, 2.957], [6.014, 9.858, 1.032], [3.997, 5.657, 5.076], [3.976, 7.027, 7.121], [5.99, 8.4, 7.197], [6.011, 9.853, 5.062], [0.008, 0.005, 9.14], [0.016, 1.432, 11.148], [1.992, 2.859, 11.158], [1.985, 4.258, 9.156], [0.087, 0.091, 13.195], [0.015, 1.432, 15.246], [1.91, 2.944, 15.235], [1.983, 4.264, 13.178], [0.012, 5.657, 9.144], [0.021, 7.024, 11.151], [1.986, 8.458, 11.163], [1.98, 9.852, 9.151], [7.99, 5.681, 13.188], [0.017, 7.031, 15.242], [1.998, 8.478, 15.231], [1.974, 9.848, 13.182], [3.992, 11.227, 9.223], [3.983, 1.442, 11.143], [6.003, 2.837, 11.166], [6.007, 4.259, 9.155], [3.901, 0.008, 13.098], [3.984, 1.431, 15.242], [6.083, 2.92, 15.225], [6.009, 4.26, 13.177], [3.984, 5.638, 9.136], [3.976, 7.026, 11.153], [6.007, 8.373, 11.077], [6.014, 9.858, 9.153], [3.997, 5.657, 13.197], [3.976, 7.027, 15.241], [5.99, 8.4, 15.318], [6.011, 9.853, 13.183], [0.0, 0.0, 17.24], [0.0, 1.413, 19.238], [1.998, 2.826, 19.238], [1.998, 4.238, 17.24], [0.0, 0.0, 21.236], [0.0, 1.413, 23.234], [1.998, 2.826, 23.234], [1.998, 4.238, 21.236], [0.0, 0.0, 25.232], [0.0, 1.413, 27.23], [1.998, 2.826, 27.23], [1.998, 4.238, 25.232], [0.0, 0.0, 29.228], [0.0, 1.413, 31.226], [1.998, 2.826, 31.226], [1.998, 4.238, 29.228], [0.0, 5.651, 17.24], [0.0, 7.064, 19.238], [1.998, 8.476, 19.238], [1.998, 9.889, 17.24], [0.0, 5.651, 21.236], [0.0, 7.064, 23.234], [1.998, 8.476, 23.234], [1.998, 9.889, 21.236], [0.0, 5.651, 25.232], [0.0, 7.064, 27.23], [1.998, 8.476, 27.23], [1.998, 9.889, 25.232], [0.0, 5.651, 29.228], [0.0, 7.064, 31.226], [1.998, 8.476, 31.226], [1.998, 9.889, 29.228], [3.996, 0.0, 17.24], [3.996, 1.413, 19.238], [5.994, 2.826, 19.238], [5.994, 4.238, 17.24], [3.996, 0.0, 21.236], [3.996, 1.413, 23.234], [5.994, 2.826, 23.234], [5.994, 4.238, 21.236], [3.996, 0.0, 25.232], [3.996, 1.413, 27.23], [5.994, 2.826, 27.23], [5.994, 4.238, 25.232], [3.996, 0.0, 29.228], [3.996, 1.413, 31.226], [5.994, 2.826, 31.226], [5.994, 4.238, 29.228], [3.996, 5.651, 17.24], [3.996, 7.064, 19.238], [5.994, 8.476, 19.238], [5.994, 9.889, 17.24], [3.996, 5.651, 21.236], [3.996, 7.064, 23.234], [5.994, 8.476, 23.234], [5.994, 9.889, 21.236], [3.996, 5.651, 25.232], [3.996, 7.064, 27.23], [5.994, 8.476, 27.23], [5.994, 9.889, 25.232], [3.996, 5.651, 29.228], [3.996, 7.064, 31.226], [5.994, 8.476, 31.226], [5.994, 9.889, 29.228]]}, "superlattice_after_relaxing": {"cell_A": [[7.992, 0.0, 0.0], [0.0, 11.302, 0.0], [0.0, 0.0, 32.225]], "symbols": ["Zn", "Se", "Zn", "Se", "Zn", "Se", "Zn", "Se", "Zn", "Se", "Zn", "Se", "Zn", "Se", "Zn", "Se", "Zn", "Se", "Zn", "Se", "Zn", "Te", "Zn", "Se", "Zn", "Se", "Zn", "Se", "Zn", "Se", "Zn", "Te", "Zn", "Se", "Zn", "Se", "Zn", "Se", "Zn", "Se", "Zn", "Se", "Zn", "Se", "Zn", "Se", "Zn", "Se", "Zn", "Se", "Zn", "Se", "Zn", "Te", "Zn", "Se", "Zn", "Se", "Zn", "Se", "Zn", "Se", "Zn", "Te", "Ga", "As", "Ga", "As", "Ga", "As", "Ga", "As", "Ga", "As", "Ga", "As", "Ga", "As", "Ga", "As", "Ga", "As", "Ga", "As", "Ga", "As", "Ga", "As", "Ga", "As", "Ga", "As", "Ga", "As", "Ga", "As", "Ga", "As", "Ga", "As", "Ga", "As", "Ga", "As", "Ga", "As", "Ga", "As", "Ga", "As", "Ga", "As", "Ga", "As", "Ga", "As", "Ga", "As", "Ga", "As", "Ga", "As", "Ga", "As", "Ga", "As", "Ga", "As"], "positions_A": [[0.013, 0.003, 0.987], [0.024, 1.369, 3.044], [1.997, 2.799, 3.02], [2.003, 4.187, 0.995], [0.087, 0.026, 5.083], [0.015, 1.37, 7.124], [1.916, 2.878, 7.094], [1.987, 4.206, 5.038], [0.009, 5.625, 0.934], [0.028, 6.947, 2.993], [1.996, 8.389, 3.019], [2.005, 9.842, 1.034], [7.995, 5.631, 5.046], [0.02, 6.973, 7.105], [2.005, 8.417, 7.094], [1.976, 9.781, 5.04], [3.999, 11.303, 0.95], [3.984, 1.38, 2.985], [6.007, 2.763, 3.047], [5.996, 4.184, 1.027], [3.906, -0.06, 4.937], [3.987, 1.358, 7.091], [6.08, 2.86, 7.093], [6.017, 4.201, 5.044], [3.994, 5.638, 0.953], [3.981, 6.95, 3.027], [6.007, 8.301, 2.898], [6.0, 9.844, 0.99], [4.005, 5.597, 5.074], [3.981, 6.965, 7.114], [5.991, 8.347, 7.166], [6.015, 9.781, 5.014], [0.013, -0.059, 9.131], [0.016, 1.36, 11.144], [1.988, 2.793, 11.14], [1.986, 4.192, 9.138], [0.084, 0.012, 13.189], [0.014, 1.393, 15.224], [1.905, 2.953, 15.281], [1.981, 4.192, 13.161], [0.015, 5.597, 9.128], [0.021, 6.958, 11.145], [1.984, 8.396, 11.142], [1.986, 9.789, 9.133], [7.989, 5.609, 13.183], [0.011, 6.991, 15.239], [1.996, 8.48, 15.271], [1.975, 9.776, 13.162], [3.997, 11.169, 9.208], [3.984, 1.375, 11.135], [6.008, 2.771, 11.142], [6.008, 4.197, 9.138], [3.903, -0.068, 13.09], [3.981, 1.411, 15.211], [6.086, 2.929, 15.252], [6.008, 4.191, 13.149], [3.983, 5.578, 9.129], [3.977, 6.964, 11.147], [6.008, 8.313, 11.067], [6.017, 9.792, 9.134], [3.995, 5.583, 13.185], [3.973, 6.984, 15.224], [5.983, 8.397, 15.386], [6.009, 9.774, 13.184], [0.0, -0.005, 17.303], [-0.005, 1.481, 19.238], [1.994, 2.891, 19.247], [1.977, 4.298, 17.26], [-0.003, 0.067, 21.244], [-0.002, 1.479, 23.244], [1.995, 2.891, 23.254], [1.998, 4.293, 21.253], [-0.002, 0.063, 25.242], [-0.001, 1.479, 27.238], [1.996, 2.893, 27.244], [1.994, 4.305, 25.248], [-0.0, 0.077, 29.241], [-0.0, 1.432, 31.266], [1.998, 2.809, 31.161], [1.997, 4.312, 29.24], [-0.0, 5.683, 17.355], [-0.006, 7.149, 19.289], [1.99, 8.55, 19.264], [1.984, 9.889, 17.231], [-0.002, 5.699, 21.256], [-0.002, 7.123, 23.247], [1.995, 8.538, 23.25], [1.998, 9.961, 21.26], [-0.002, 5.716, 25.245], [-0.001, 7.128, 27.237], [1.996, 8.541, 27.25], [1.995, 9.951, 25.25], [-0.0, 5.728, 29.239], [-0.002, 7.095, 31.253], [1.999, 8.472, 31.178], [1.997, 9.964, 29.246], [3.99, -0.062, 17.388], [3.994, 1.479, 19.273], [5.991, 2.9, 19.231], [6.008, 4.297, 17.23], [3.993, 0.076, 21.275], [3.993, 1.483, 23.266], [5.992, 2.89, 23.251], [5.988, 4.293, 21.247], [3.993, 0.06, 25.251], [3.993, 1.481, 27.237], [5.992, 2.893, 27.249], [5.992, 4.305, 25.249], [3.995, 0.077, 29.233], [3.999, 1.436, 31.246], [5.996, 2.817, 31.178], [5.994, 4.313, 29.247], [3.989, 5.649, 17.317], [3.995, 7.144, 19.25], [5.995, 8.557, 19.29], [6.002, 9.892, 17.268], [3.993, 5.711, 21.239], [3.993, 7.125, 23.24], [5.992, 8.536, 23.257], [5.988, 9.964, 21.279], [3.993, 5.715, 25.241], [3.994, 7.128, 27.236], [5.993, 8.539, 27.24], [5.992, 9.952, 25.248], [3.995, 5.728, 29.241], [4.0, 7.095, 31.258], [5.995, 8.479, 31.149], [5.993, 9.967, 29.225]]}, "run_times": ["r²SCAN+rVV10 relaxation of a strained layer in VASP, 2 runs (4 to 32 atoms): 31 to 1,683 s each on 16 vCPUs (AMD EPYC).", "r²SCAN and HSE06 levels of a strained layer in VASP, 2 runs (4 to 32 atoms): 118 to 1,566 s each on 16 vCPUs (AMD EPYC).", "r²SCAN levels of a strained layer, without and with spin–orbit coupling, in VASP, 2 runs (4 to 32 atoms): 30 to 868 s each on 16 vCPUs (AMD EPYC).", "r²SCAN relaxation of the superlattice in VASP (128 atoms): 2,912 s on 60 vCPUs (Intel Xeon)."]}